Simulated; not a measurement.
{"formula": "HfSnO4", "space_group": "Cmmm", "property": "point defect", "of": {"defect": "Sn vacancy"}, "method": {"name": "r²SCAN supercell at one k-point, searched from several starting structures in PBEsol, corrected for its size, and set against HSE06's band edges", "program": "VASP 6.6.1, with our DFT code for the band edges and the permittivity, our DFT code for the search for higher spins, and pydefect 0.10.1 for the correction", "known_error": "This sort of defect wasn't checked systematically, but donors' levels deeper than 0.1 eV were 0.4 eV from measured ones on average, and anion vacancies' 0.6 eV, and localised holes were up to 0.8 eV too deep; formation energies were 0.5 eV off for Schottky and Frenkel pairs, nearly all in halides, and a like calculation of neutral oxygen vacancies was 0.8 eV off."}, "notes": ["Charges from +4 to −4 were calculated, in a supercell of 72 atoms whose images lie 9.6 Å apart. There, at one mean-value k-point, away from Γ, VASP relaxed 79 defect structures with PBEsol, and then, with r²SCAN, the best at each charge that the defect held. A relaxation stops, often at its first step in the second functional, once it is predicted to gain under 4 meV more in the first or 8 meV in the second, and that gain is counted. One that runs out of steps may have up to 50 meV left. The size correction (after Kumagai and Oba) uses a static permittivity of 14.2 to 17.7 by axis.", "At a charge of −2 or above, the vacancy's holes can bond the anions around it in many ways. So further starting structures brought those anions together, or moved one towards the empty site. The most promising new structures, if any, were also relaxed in r²SCAN, and count where it finds them clearly lower. A still lower one isn't ruled out.", "The remaining notes are on the crystal's structure and ground state.", "The gap in r²SCAN is typically 20 to 30% too narrow, by our tests."], "caution": "Some of these results are doubtful; see the notes after them.", "values": {"host_band_gap_eV": 4.12, "stable_charges": null, "transition_levels": [{"charges": "+4/+3", "above_valence_band_eV": null, "below_conduction_band_eV": null}, {"charges": "+3/+2", "above_valence_band_eV": null, "below_conduction_band_eV": null}, {"charges": "+2/+1", "above_valence_band_eV": null, "below_conduction_band_eV": null}, {"charges": "+1/0", "above_valence_band_eV": 1.32, "below_conduction_band_eV": 2.8}, {"charges": "0/-3", "above_valence_band_eV": 1.49, "below_conduction_band_eV": 2.63}, {"charges": "-3/-4", "above_valence_band_eV": 1.85, "below_conduction_band_eV": 2.27, "kind": "hole localised at the defect"}], "formation_energy_with_fermi_level_at_valence_band_top_eV": {"+4": null, "+3": 6.03, "+2": null, "+1": 6.91, "0": 8.23, "-1": 9.91, "-2": 11.95, "-3": 12.69, "-4": 14.54}, "formation_energy_with_fermi_level_in_mid_gap_eV": 6.31, "growth_for_these_energies": {"favours_the_defect": "most", "chemical_potentials_from_elements_at_0_K_eV": {"Sn": -3.41}, "in_equilibrium_with": ["the phases into which the crystal would decompose, in its place", "O₂ gas at 1000 K and 1 bar", "solid SnO₂ from the Materials Project"]}, "opposite_growth": {"chemical_potentials_from_elements_at_0_K_eV": {"Sn": 0.0}, "in_equilibrium_with": ["the phases into which the crystal would decompose, in its place", "elemental Sn"], "adds_to_formation_energy_eV": 3.41}, "unpaired_electrons": {"+4": 0, "+3": 1, "+2": null, "+1": 1, "0": 0, "-3": 1, "-4": 0}, "capture_of_a_carrier": {"charge_before": -3, "captures": "electron", "zero_phonon_line_eV": 2.27, "relaxation_energy_eV": 1.47, "mean_phonon_energy_meV": 50, "huang_rhys_factor": 29.6, "classical_barrier_to_nonradiative_capture_eV": 0.11, "emission_peak_if_radiative_eV": 0.79, "emission_width_at_300_K_eV": 0.74}}, "structure": {"cell": {"a": 6.779, "b": 6.831, "c": 3.201}, "sites": [["Hf", "2a", 0, 0, 0], ["Sn", "2c", 0.5, 0, 0.5], ["O", "4h", 0.1957, 0, 0.5], ["O", "4i", 0, 0.3062, 0]], "relaxed_in": "r²SCAN", "starting_structure": "a calculated one, made by putting other elements into a structure from the Materials Project or the Crystallography Open Database and relaxing it with the learned potential PET-OMat"}, "ground_state": {"method": "r²SCAN", "program": "our DFT code", "energy_above_hull_meV_per_atom": 26, "magnetic_order": "none"}, "notes_on_the_results": {"notes": ["Aligned by the mean electrostatic potential, HSE06's valence-band top lies 0.79 eV below r²SCAN's, and its conduction-band bottom 0.29 eV above r²SCAN's, whose gap is 3.04 eV with the supercell's settings. These values leave out spin–orbit coupling, which hardly changes the ground state's gap. Unless it is said below, a deep level stays put while those edges move, so its depth changes by that edge's shift.", "The level (0/−3) takes more than one electron at once (negative U), and there the charge −1 lies 0.20 eV higher and −2 lies 0.74 eV higher. At the level (−3/−4) the hole is localised on a single O (one with 1 Hf and 1 Sn neighbours). Its energy is taken from the orbital that it empties, in the distorted cell with that orbital filled, since r²SCAN would spread it out, and moves with the valence-band top from r²SCAN to HSE06.", "At a charge of −4, its 6 nearest O (at first 2.07 Å away) move about 0.2 Å outwards. At a charge of 0, one O atom nearby moves 2.0 Å, into the empty site, and then has 2 O at 1.44 to 1.49 Å. At a charge of +1, with one unpaired electron and 75% of the atoms' spin on two O, one O atom nearby moves 2.1 Å, into the empty site, and then has 2 O at 1.36 Å. At a charge of +3, with one unpaired electron and 83% of the atoms' spin on two O, one O atom nearby moves 2.8 Å, into the empty site, and then has 2 O at 1.42 to 1.51 Å, while 2 other O atoms move 1.7 to 2.7 Å, and 5 atoms have between them formed 3 O–O bonds of 1.34 to 1.51 Å. At a charge of +4, one O atom nearby moves 3.1 Å, into the empty site, and then has 1 O at 1.41 Å, while 2 other O atoms move 1.8 to 2.9 Å, and 6 atoms have between them formed 4 O–O bonds of 1.41 to 1.55 Å. At a charge of −3 the defect has the localised hole. 79% of its orbital is on one O, with 9% on another O nearby. The first O's bond to Hf, of 1.90 Å, lengthens by 0.21 Å, and its bond to Sn, of 1.97 Å, lengthens by 0.08 Å. The O moves 0.21 Å relative to those neighbours.", "At a charge of +2 it or the atoms near it can rearrange, but the best such structure that was found seems to miss being stable by 0.56 eV (which isn't settled) where it comes nearest: one O atom nearby moves 2.3 Å, into the empty site, and then has 2 O at 1.33 Å.", "These energies put the crystal 26 meV per atom above its competing phases of other formulas, which is within the functional's error, so it is taken as level with them, which narrows the chemical potentials' range or fixes them.", "Where a closed shell's last filled and first empty orbitals lay close in energy and were at least partly localised, our DFT code relaxed it in r²SCAN both without spin and as a triplet. For the charge of +2, where they lay 0.25 eV apart, the triplet was then relaxed in VASP too, and there it lies 0.55 eV higher than the closed shell once the spread carriers have moved with the band edges (0.24 eV lower before). So the spin at +2 is unsure in r²SCAN. No state with opposed spins and no net moment was sought.", "For the charge of +2 the higher spin is passed over only for how its spread carriers are counted. With the true, wider gap the defect might hold them otherwise than in r²SCAN, and that spin might then be the lower. So the energy at a charge of +2 turns on that, and isn't settled.", "At a charge of −3 the defect can capture an electron from the conduction-band bottom, which frees 2.27 eV. The atoms then move, by 3.2 amu^½ Å in mass-weighted distance, and give 1.47 eV to phonons, so the emission peaks at 0.79 eV. Of that relaxation, 0.45 eV is the correction for the cell's size, mostly for the ions' polarisation beyond it. The motion and its forces are only those within the cell. By the forces that set off that motion, the phonons' mean energy is 50 meV, and so the Huang–Rhys factor is 30. That makes the band 0.64 eV wide at half its height in the cold, and 0.74 eV at 300 K. The two states' parabolas cross 0.11 eV up, which is the classical barrier to capture without light. Any error in HSE06's gap passes into these energies. Stiff modes rule the phonons' mean energy, so the Huang–Rhys factor is a lower bound. In our tests in GaN, this method's emission peaks were 0.15 to 0.9 eV too low.", "This method gives each carrier all of its band edge's move from r²SCAN to HSE06, or none of it, though a carrier may really take a part. Carriers that several atoms near the defect share are given none, which may leave the calculated state too low at a charge of +2 and +1. So the energy at a charge of +2 turns on that, and isn't settled.", "The closed shell at a charge of +2 came out unstable beside a stable open one, from whose structure it wasn't started. So a lower form or spin of it may have been missed, and its energy and levels aren't settled. By this method a hole also traps itself in the perfect crystal, by 0.29 eV, so no more than the rest of its depth binds it to the defect.", "These numbers aren't settled, and are only for information. The charges that came out stable are +4, +3, +1, 0, −3 and −4. With the Fermi level at the valence-band top, the formation energy came out at 7.04 eV at a charge of +2. Counted from the valence-band top, the runs put the level (+3/+1) at 0.44 eV.", "O₂ is taken as no richer than at 1000 K and 1 bar, and all else is at 0 K. With the Fermi level less than 0.48 eV below the conduction-band bottom its energy is below zero, so it would form until it had pushed the Fermi level back.", "The size correction reaches 3.1 eV, so the energy at a charge of −4 is less sure. The level (+4/+3) lies inside r²SCAN's own valence band, and would leave the gap if it moved with that edge to HSE06's. By this method, the last hole at a charge of +4 and +2 is bound hardly more deeply, if at all, than one that traps itself in the perfect crystal, which gains 0.29 eV with its self-interaction avoided. So it may belong or pass to the host, and those charges may not be stable. Only the nearest neighbours are listed, so longer bonds may be left out. HSE06 often makes so wide a gap too narrow, by a few tenths of an eV or, in the widest, by over 2 eV, so levels may lie further from one edge or both than is given, and one just inside the true gap may be missed. The edges' error also passes into the formation energies of charged states, and of those with a shallow or localised carrier.", "At one or more charges, the potentials at the distant atoms, on which the correction for the supercell's size is aligned, disagree among themselves. So that correction is unusually uncertain there, and the values that it's likeliest to spoil aren't given."]}, "run_times": {"this_property": ["Our DFT code, r²SCAN single point (6 atoms, 128 k-points): 15 s on 4 vCPUs (AMD EPYC 7R43).", "Our DFT code, HSE06 single point (6 atoms, 64 k-points): 5 s on 16 vCPUs (AMD EPYC).", "Our DFT code, r²SCAN single point with band energies (6 atoms, 250 k-points, bands at 4 k-points): 7 s on 4 vCPUs (Intel Xeon Platinum 8488C).", "Our DFT code, r²SCAN DFPT Γ-point phonons, permittivity and Born charges with their ground state (6 atoms, 128 k-points, further k-points of its own for the field's response): 26 s on 4 vCPUs (Intel Xeon 6975P-C).", "pydefect, finite-size charge corrections, 82 runs: 2 to 4 s each on 4 vCPUs, summing to 3.2 min.", "Our DFT code, r²SCAN relaxation of a supercell's atoms, to compare its spins, 2 runs (71 atoms, 1 k-point): 48 s (3 steps) and 4.2 min (spin-polarised, 9 steps) on 4 vCPUs (AMD EPYC).", "Its runs, timed or not, include those on the perfect crystal, and any on an element, but not those behind its hull of competing phases."]}}